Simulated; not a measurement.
{"material": "amorphous Sn₀.₆Sr₀.₄O₁.₆ on 4H-SiC", "family": "amorphous insulators on GaN and silicon carbide", "design": {"channel": "4H-SiC", "host": "Sn", "guest": "Sr", "share": 0.4, "nitrogen": 0}, "what": "one periodic stack of amorphous Sn₀.₆Sr₀.₄O₁.₆ and 4H-SiC(0001), with two interfaces", "formula": "Sn23Sr15C120H24O73Si120", "method": "Quenched from the melt with the learned potential PET-MAD, and partly relaxed in r²SCAN with the channel's inner planes held. The barriers use this stack's line-up, HSE06 edges for the channel, and dielectric-dependent PBE0 edges for the vibrating glass. The channel is two mirrored halves, whose backs are capped with hydrogen and face each other across a gap.", "check_against_measurements": {"summary": "Barriers for holes were compared with 18 photoemission values from three groups, mostly of simple oxides on GaN. A change of insulator within one group's values was 0.63 eV off, against 1.03 eV for predicting no change, but among the metal oxides alone it was hardly better than predicting no change. Barriers for electrons failed the same check (1.6 eV off, no better than no change), and oxynitrides, the interface's own dipole and the other properties are unchecked.", "properties": {"barrier for holes": {"bar": "missed, with an error in a change of 0.63 eV, where 0.5 was allowed and predicting no change gives 1.03", "least_change_taken_as_resolved": "0.65 eV"}}, "failed": {"barrier for electrons": "an error in a change of 1.63 eV, against a bar of 0.50 and 1.60 for predicting no change"}}, "known_limit": "Against 12 measured cases on GaN and SiC, ten of this method's conduction edges were within about 0.8 eV, as often high as low. MgO's was about 3 eV too low, and that of an oxide of Al and Ti 1.5 eV too high. So a change in the barrier for electrons between insulators was no better than predicting none.", "caveats": ["By our own rule, a cell is partly crystallised if its cations' strongest Bragg peak is over half a perfect crystal's. Glassy ones have 0.15 to 0.4 of it, and some lie between.", "The hybrid's gaps of these glasses can miss those of real films by about 2 eV either way. Silica's is 9.9 eV against a measured 8.9 (Afanas'ev and Stesmans, 2000), and MgO's barriers on GaN are 2.3 eV for holes and 0.1 for electrons, against a measured 1.2 and 2.8 (Supardan and colleagues, 2019)."], "quench_ps": 13.8, "partly_crystallised": false, "strongest_bragg_peak_of_the_cations": 0.289, "barriers_ev": {"electrons": -1.135, "holes": 2.159}, "r2scan_gap_at_one_k_point_ev": 0.03, "largest_force_left_ev_angstrom": 0.04, "structure_from_learned_potential": {"lattice_angstrom": [[9.228, 5.328, 0.0], [-9.228, 5.328, 0.0], [0.0, 0.0, 46.03]], "sites_fractional": [["Si", 0.9985, 0.4999, 0.5975], ["Si", 0.1637, 0.8357, 0.5964], ["Si", 0.0012, 0.0028, 0.5946], ["Si", 0.1711, 0.3364, 0.595], ["Si", 0.3327, 0.6674, 0.5959], ["Si", 0.3336, 0.1696, 0.5952], ["Si", 0.4994, 0.5021, 0.5972], ["Si", 0.665, 0.8362, 0.5953], ["Si", 0.4999, 0.0035, 0.5941], ["Si", 0.6674, 0.3364, 0.5969], ["Si", 0.8346, 0.671, 0.5971], ["Si", 0.8298, 0.1693, 0.5959], ["C", 0.1664, 0.6692, 0.5828], ["C", 0.3316, 0.0007, 0.5817], ["C", 0.1677, 0.1688, 0.5808], ["C", 0.3357, 0.5038, 0.5815], ["C", 0.4978, 0.8352, 0.5813], ["C", 0.5013, 0.337, 0.5823], ["C", 0.6664, 0.6682, 0.5827], ["C", 0.8328, 0.0031, 0.5818], ["C", 0.6656, 0.1701, 0.5814], ["C", 0.8326, 0.5027, 0.5826], ["C", 0.9993, 0.8344, 0.5815], ["C", 0.0002, 0.3336, 0.5823], ["Si", 0.1664, 0.667, 0.5415], ["Si", 0.3326, 0.9997, 0.5408], ["Si", 0.1668, 0.1671, 0.5406], ["Si", 0.334, 0.5008, 0.5409], ["Si", 0.4992, 0.8333, 0.5407], ["Si", 0.5006, 0.3345, 0.5413], ["Si", 0.6666, 0.6664, 0.5415], ["Si", 0.8333, 0.0008, 0.541], ["Si", 0.6667, 0.1677, 0.5407], ["Si", 0.833, 0.5005, 0.5416], ["Si", 0.9997, 0.8329, 0.5409], ["Si", 0.9998, 0.3333, 0.5413], ["C", 0.1667, 0.5, 0.5271], ["C", 0.3333, 0.8333, 0.5271], ["C", 0.1667, 1.0, 0.5271], ["C", 0.3333, 0.3333, 0.5271], ["C", 0.5, 0.6667, 0.5271], ["C", 0.5, 0.1667, 0.5271], ["C", 0.6667, 0.5, 0.5271], ["C", 0.8333, 0.8333, 0.5271], ["C", 0.6667, 1.0, 0.5271], ["C", 0.8333, 0.3333, 0.5271], ["C", 0.0, 0.6667, 0.5271], ["C", 0.0, 0.1667, 0.5271], ["Si", 0.1667, 0.5, 0.486], ["Si", 0.3333, 0.8333, 0.486], ["Si", 0.1667, 1.0, 0.486], ["Si", 0.3333, 0.3333, 0.486], ["Si", 0.5, 0.6667, 0.486], ["Si", 0.5, 0.1667, 0.486], ["Si", 0.6667, 0.5, 0.486], ["Si", 0.8333, 0.8333, 0.486], ["Si", 0.6667, 1.0, 0.486], ["Si", 0.8333, 0.3333, 0.486], ["Si", 0.0, 0.6667, 0.486], ["Si", 0.0, 0.1667, 0.486], ["C", 0.1667, 0.6667, 0.4722], ["C", 0.3333, 0.0, 0.4722], ["C", 0.1667, 0.1667, 0.4722], ["C", 0.3333, 0.5, 0.4722], ["C", 0.5, 0.8333, 0.4722], ["C", 0.5, 0.3333, 0.4722], ["C", 0.6667, 0.6667, 0.4722], ["C", 0.8333, 0.0, 0.4722], ["C", 0.6667, 0.1667, 0.4722], ["C", 0.8333, 0.5, 0.4722], ["C", 0.0, 0.8333, 0.4722], ["C", 0.0, 0.3333, 0.4722], ["Si", 0.1667, 0.6667, 0.4312], ["Si", 0.3333, 0.0, 0.4312], ["Si", 0.1667, 0.1667, 0.4312], ["Si", 0.3333, 0.5, 0.4312], ["Si", 0.5, 0.8333, 0.4312], ["Si", 0.5, 0.3333, 0.4312], ["Si", 0.6667, 0.6667, 0.4312], ["Si", 0.8333, 0.0, 0.4312], ["Si", 0.6667, 0.1667, 0.4312], ["Si", 0.8333, 0.5, 0.4312], ["Si", 0.0, 0.8333, 0.4312], ["Si", 0.0, 0.3333, 0.4312], ["C", 1.0, 0.5, 0.4177], ["C", 0.1667, 0.8333, 0.4177], ["C", 0.0, 0.0, 0.4177], ["C", 0.1667, 0.3333, 0.4177], ["C", 0.3333, 0.6667, 0.4177], ["C", 0.3333, 0.1667, 0.4177], ["C", 0.5, 0.5, 0.4177], ["C", 0.6667, 0.8333, 0.4177], ["C", 0.5, 1.0, 0.4177], ["C", 0.6667, 0.3333, 0.4177], ["C", 0.8333, 0.6667, 0.4177], ["C", 0.8333, 0.1667, 0.4177], ["Si", 1.0, 0.5, 0.3766], ["Si", 0.1667, 0.8333, 0.3766], ["Si", 0.0, 0.0, 0.3766], ["Si", 0.1667, 0.3333, 0.3766], ["Si", 0.3333, 0.6667, 0.3766], ["Si", 0.3333, 0.1667, 0.3766], ["Si", 0.5, 0.5, 0.3766], ["Si", 0.6667, 0.8333, 0.3766], ["Si", 0.5, 1.0, 0.3766], ["Si", 0.6667, 0.3333, 0.3766], ["Si", 0.8333, 0.6667, 0.3766], ["Si", 0.8333, 0.1667, 0.3766], ["C", 0.1667, 0.6667, 0.3628], ["C", 0.3333, 0.0, 0.3628], ["C", 0.1667, 0.1667, 0.3628], ["C", 0.3333, 0.5, 0.3628], ["C", 0.5, 0.8333, 0.3628], ["C", 0.5, 0.3333, 0.3628], ["C", 0.6667, 0.6667, 0.3628], ["C", 0.8333, 0.0, 0.3628], ["C", 0.6667, 0.1667, 0.3628], ["C", 0.8333, 0.5, 0.3628], ["C", 0.0, 0.8333, 0.3628], ["C", 0.0, 0.3333, 0.3628], ["H", 0.1667, 0.6667, 0.3396], ["H", 0.3333, 0.0, 0.3396], ["H", 0.1667, 0.1667, 0.3396], ["H", 0.3333, 0.5, 0.3396], ["H", 0.5, 0.8333, 0.3396], ["H", 0.5, 0.3333, 0.3396], ["H", 0.6667, 0.6667, 0.3396], ["H", 0.8333, 0.0, 0.3396], ["H", 0.6667, 0.1667, 0.3396], ["H", 0.8333, 0.5, 0.3396], ["H", 0.0, 0.8333, 0.3396], ["H", 0.0, 0.3333, 0.3396], ["Si", 0.0004, 0.4989, 0.9993], ["Si", 0.1652, 0.8281, 0.9991], ["Si", 0.0029, 0.0013, 0.0012], ["Si", 0.1679, 0.3326, 0.0007], ["Si", 0.3313, 0.6623, 0.9985], ["Si", 0.3372, 0.1706, 0.9985], ["Si", 0.5017, 0.5008, 0.9989], ["Si", 0.6701, 0.8364, 0.9983], ["Si", 0.4964, 0.9939, 0.9977], ["Si", 0.6691, 0.3391, 0.9992], ["Si", 0.8345, 0.6678, 0.9988], ["Si", 0.833, 0.166, 0.9994], ["C", 0.1659, 0.6632, 0.0139], ["C", 0.333, 0.9996, 0.0127], ["C", 0.1695, 0.1674, 0.0143], ["C", 0.3352, 0.4984, 0.0138], ["C", 0.5012, 0.8313, 0.0129], ["C", 0.5026, 0.3359, 0.0137], ["C", 0.6679, 0.6686, 0.0128], ["C", 0.834, 0.0014, 0.0137], ["C", 0.6659, 0.167, 0.0121], ["C", 0.836, 0.5023, 0.0136], ["C", 0.9995, 0.8323, 0.0138], ["C", 0.9989, 0.3318, 0.0136], ["Si", 0.1666, 0.6661, 0.0542], ["Si", 0.3334, 0.9999, 0.0536], ["Si", 0.1677, 0.1669, 0.0546], ["Si", 0.3341, 0.5, 0.0543], ["Si", 0.5001, 0.8328, 0.0537], ["Si", 0.5003, 0.3337, 0.0542], ["Si", 0.6667, 0.6671, 0.0539], ["Si", 0.8329, 0.0002, 0.0545], ["Si", 0.6662, 0.1666, 0.0537], ["Si", 0.834, 0.5007, 0.0542], ["Si", 0.9999, 0.8327, 0.0543], ["Si", 0.9996, 0.3331, 0.0544], ["C", 0.1667, 0.5, 0.0683], ["C", 0.3333, 0.8333, 0.0683], ["C", 0.1667, 1.0, 0.0683], ["C", 0.3333, 0.3333, 0.0683], ["C", 0.5, 0.6667, 0.0683], ["C", 0.5, 0.1667, 0.0683], ["C", 0.6667, 0.5, 0.0683], ["C", 0.8333, 0.8333, 0.0683], ["C", 0.6667, 1.0, 0.0683], ["C", 0.8333, 0.3333, 0.0683], ["C", 0.0, 0.6667, 0.0683], ["C", 0.0, 0.1667, 0.0683], ["Si", 0.1667, 0.5, 0.1094], ["Si", 0.3333, 0.8333, 0.1094], ["Si", 0.1667, 1.0, 0.1094], ["Si", 0.3333, 0.3333, 0.1094], ["Si", 0.5, 0.6667, 0.1094], ["Si", 0.5, 0.1667, 0.1094], ["Si", 0.6667, 0.5, 0.1094], ["Si", 0.8333, 0.8333, 0.1094], ["Si", 0.6667, 1.0, 0.1094], ["Si", 0.8333, 0.3333, 0.1094], ["Si", 0.0, 0.6667, 0.1094], ["Si", 0.0, 0.1667, 0.1094], ["C", 0.1667, 0.6667, 0.1231], ["C", 0.3333, 0.0, 0.1231], ["C", 0.1667, 0.1667, 0.1231], ["C", 0.3333, 0.5, 0.1231], ["C", 0.5, 0.8333, 0.1231], ["C", 0.5, 0.3333, 0.1231], ["C", 0.6667, 0.6667, 0.1231], ["C", 0.8333, 0.0, 0.1231], ["C", 0.6667, 0.1667, 0.1231], ["C", 0.8333, 0.5, 0.1231], ["C", 0.0, 0.8333, 0.1231], ["C", 0.0, 0.3333, 0.1231], ["Si", 0.1667, 0.6667, 0.1641], ["Si", 0.3333, 0.0, 0.1641], ["Si", 0.1667, 0.1667, 0.1641], ["Si", 0.3333, 0.5, 0.1641], ["Si", 0.5, 0.8333, 0.1641], ["Si", 0.5, 0.3333, 0.1641], ["Si", 0.6667, 0.6667, 0.1641], ["Si", 0.8333, 0.0, 0.1641], ["Si", 0.6667, 0.1667, 0.1641], ["Si", 0.8333, 0.5, 0.1641], ["Si", 0.0, 0.8333, 0.1641], ["Si", 0.0, 0.3333, 0.1641], ["C", 1.0, 0.5, 0.1777], ["C", 0.1667, 0.8333, 0.1777], ["C", 0.0, 0.0, 0.1777], ["C", 0.1667, 0.3333, 0.1777], ["C", 0.3333, 0.6667, 0.1777], ["C", 0.3333, 0.1667, 0.1777], ["C", 0.5, 0.5, 0.1777], ["C", 0.6667, 0.8333, 0.1777], ["C", 0.5, 1.0, 0.1777], ["C", 0.6667, 0.3333, 0.1777], ["C", 0.8333, 0.6667, 0.1777], ["C", 0.8333, 0.1667, 0.1777], ["Si", 1.0, 0.5, 0.2188], ["Si", 0.1667, 0.8333, 0.2188], ["Si", 0.0, 0.0, 0.2188], ["Si", 0.1667, 0.3333, 0.2188], ["Si", 0.3333, 0.6667, 0.2188], ["Si", 0.3333, 0.1667, 0.2188], ["Si", 0.5, 0.5, 0.2188], ["Si", 0.6667, 0.8333, 0.2188], ["Si", 0.5, 1.0, 0.2188], ["Si", 0.6667, 0.3333, 0.2188], ["Si", 0.8333, 0.6667, 0.2188], ["Si", 0.8333, 0.1667, 0.2188], ["C", 0.1667, 0.6667, 0.2325], ["C", 0.3333, 0.0, 0.2325], ["C", 0.1667, 0.1667, 0.2325], ["C", 0.3333, 0.5, 0.2325], ["C", 0.5, 0.8333, 0.2325], ["C", 0.5, 0.3333, 0.2325], ["C", 0.6667, 0.6667, 0.2325], ["C", 0.8333, 0.0, 0.2325], ["C", 0.6667, 0.1667, 0.2325], ["C", 0.8333, 0.5, 0.2325], ["C", 0.0, 0.8333, 0.2325], ["C", 0.0, 0.3333, 0.2325], ["H", 0.1667, 0.6667, 0.2557], ["H", 0.3333, 0.0, 0.2557], ["H", 0.1667, 0.1667, 0.2557], ["H", 0.3333, 0.5, 0.2557], ["H", 0.5, 0.8333, 0.2557], ["H", 0.5, 0.3333, 0.2557], ["H", 0.6667, 0.6667, 0.2557], ["H", 0.8333, 0.0, 0.2557], ["H", 0.6667, 0.1667, 0.2557], ["H", 0.8333, 0.5, 0.2557], ["H", 0.0, 0.8333, 0.2557], ["H", 0.0, 0.3333, 0.2557], ["O", 0.3079, 0.8706, 0.9056], ["O", 0.5082, 0.5034, 0.9631], ["O", 0.2326, 0.9454, 0.8411], ["Sn", 0.8681, 0.2973, 0.7328], ["Sr", 0.6707, 0.5052, 0.674], ["Sr", 0.1031, 0.609, 0.674], ["O", 0.966, 0.9942, 0.8515], ["O", 0.1689, 0.6489, 0.7933], ["Sn", 0.3572, 0.3626, 0.7908], ["Sn", 0.3722, 0.0092, 0.8738], ["Sr", 0.0158, 0.7144, 0.8289], ["O", 0.0109, 0.1734, 0.9173], ["O", 0.3219, 0.6474, 0.9644], ["O", 0.9272, 0.161, 0.7164], ["O", 0.497, 0.4998, 0.6331], ["O", 0.0676, 0.5888, 0.864], ["O", 0.8259, 0.5944, 0.9019], ["O", 0.9969, 0.4958, 0.6315], ["O", 0.7621, 0.6946, 0.8464], ["Sn", 0.3255, 0.0259, 0.6584], ["Sn", 0.7831, 0.7639, 0.8875], ["O", 0.8568, 0.2293, 0.7778], ["O", 0.8128, 0.1687, 0.6314], ["Sn", 0.1324, 0.6221, 0.7499], ["Sn", 0.74, 0.3963, 0.8764], ["Sn", 0.6838, 0.196, 0.6617], ["O", 0.5011, 0.008, 0.6305], ["O", 0.6878, 0.8527, 0.9625], ["O", 0.9365, 0.9284, 0.7349], ["O", 0.8376, 0.1649, 0.9625], ["O", 0.289, 0.1339, 0.888], ["Sr", 0.188, 0.9959, 0.9341], ["Sn", 0.167, 0.1385, 0.855], ["Sr", 0.47, 0.7801, 0.9278], ["Sn", 0.7857, 0.9491, 0.7126], ["O", 0.0084, 0.0065, 0.6294], ["O", 0.6048, 0.839, 0.734], ["O", 0.3398, 0.8553, 0.6749], ["Sn", 0.3389, 0.4793, 0.6613], ["O", 0.1617, 0.3305, 0.9656], ["Sn", 0.6616, 0.0381, 0.7812], ["O", 0.0064, 0.0067, 0.9663], ["O", 0.5992, 0.1056, 0.8147], ["O", 0.1585, 0.849, 0.6324], ["O", 0.1214, 0.8016, 0.7435], ["O", 0.9446, 0.8745, 0.9143], ["O", 0.5817, 0.1111, 0.8782], ["Sr", 0.9997, 0.188, 0.6627], ["O", 0.0833, 0.4129, 0.7528], ["O", 0.3385, 0.1702, 0.63], ["O", 0.4202, 0.5609, 0.766], ["Sn", 0.3723, 0.6787, 0.796], ["O", 0.3389, 0.2425, 0.8277], ["O", 0.1512, 0.8108, 0.9649], ["O", 0.9082, 0.5129, 0.7413], ["O", 0.7569, 0.9302, 0.7965], ["Sr", 0.4353, 0.9458, 0.7226], ["Sr", 0.3204, 0.3515, 0.9256], ["O", 0.4041, 0.2491, 0.7629], ["Sn", 0.673, 0.52, 0.9369], ["O", 0.6516, 0.1517, 0.7444], ["O", 0.1624, 0.4232, 0.683], ["O", 0.823, 0.3397, 0.6908], ["Sr", 0.6277, 0.1664, 0.9309], ["Sr", 0.072, 0.6605, 0.9214], ["Sn", 0.8628, 0.986, 0.9359], ["O", 0.2605, 0.4682, 0.8128], ["O", 0.5788, 0.3496, 0.9088], ["O", 0.6542, 0.8404, 0.6299], ["Sr", 0.7555, 0.0569, 0.8513], ["Sr", 0.4756, 0.4888, 0.8556], ["O", 0.5682, 0.4972, 0.805], ["O", 0.8807, 0.3362, 0.9011], ["O", 0.6757, 0.3572, 0.9641], ["O", 0.1593, 0.0132, 0.6813], ["Sn", 0.9042, 0.7293, 0.7355], ["O", 0.342, 0.187, 0.9638], ["O", 0.6806, 0.607, 0.7273], ["O", 0.414, 0.4284, 0.7001], ["O", 0.9903, 0.4828, 0.9635], ["O", 0.8471, 0.6927, 0.7824], ["O", 0.5858, 0.6155, 0.9058], ["O", 0.2156, 0.339, 0.8706], ["O", 0.145, 0.2199, 0.7817], ["Sn", 0.0724, 0.413, 0.8728], ["O", 0.5013, 0.1667, 0.6814], ["O", 0.931, 0.698, 0.6906], ["O", 0.5215, 0.7182, 0.826], ["O", 0.4951, 0.6795, 0.6801], ["Sn", 0.0122, 0.3367, 0.9393], ["O", 0.306, 0.6743, 0.7255], ["Sr", 0.6623, 0.4161, 0.7639], ["Sn", 0.7017, 0.7239, 0.8054], ["Sn", 0.9775, 0.8534, 0.6599], ["O", 0.1919, 0.3402, 0.6298], ["O", 0.8293, 0.6636, 0.9633], ["Sn", 0.4778, 0.6189, 0.7235], ["O", 0.4952, 0.9827, 0.9631], ["O", 0.8408, 0.684, 0.6326], ["O", 0.3418, 0.6653, 0.6319], ["O", 0.1699, 0.4868, 0.9129], ["O", 0.7229, 0.9182, 0.9002], ["O", 0.8421, 0.9129, 0.6752], ["O", 0.9692, 0.2933, 0.8365], ["Sn", 0.5075, 0.8416, 0.6561], ["Sn", 0.0519, 0.3295, 0.7959], ["O", 0.6679, 0.333, 0.6325], ["Sr", 0.1763, 0.1784, 0.7288], ["Sr", 0.365, 0.0511, 0.7973], ["O", 0.444, 0.8748, 0.777], ["O", 0.6508, 0.0084, 0.6829]]}, "structure_after_r2scan": {"lattice_angstrom": [[9.228, 5.328, 0.0], [-9.228, 5.328, 0.0], [0.0, 0.0, 46.03]], "sites_fractional": [["Si", 0.9981, 0.4982, 0.5972], ["Si", 0.1629, 0.8336, 0.5961], ["Si", 0.0005, 0.0009, 0.5948], ["Si", 0.1698, 0.3339, 0.595], ["Si", 0.3315, 0.6647, 0.5957], ["Si", 0.3328, 0.1674, 0.5955], ["Si", 0.4984, 0.4997, 0.597], ["Si", 0.6646, 0.8341, 0.5954], ["Si", 0.4992, 0.0013, 0.5941], ["Si", 0.6666, 0.3339, 0.5969], ["Si", 0.8339, 0.669, 0.5969], ["Si", 0.829, 0.1669, 0.5959], ["C", 0.1651, 0.6668, 0.5828], ["C", 0.3308, 0.9987, 0.5819], ["C", 0.1665, 0.1664, 0.5811], ["C", 0.334, 0.501, 0.5816], ["C", 0.4968, 0.8328, 0.5815], ["C", 0.5, 0.3344, 0.5825], ["C", 0.6653, 0.6659, 0.5827], ["C", 0.8319, 0.0007, 0.582], ["C", 0.6645, 0.1677, 0.5815], ["C", 0.8311, 0.5003, 0.5826], ["C", 0.9982, 0.8325, 0.5816], ["C", 0.9988, 0.331, 0.5823], ["Si", 0.1666, 0.667, 0.5414], ["Si", 0.3327, 0.9997, 0.5409], ["Si", 0.1669, 0.167, 0.5406], ["Si", 0.334, 0.5005, 0.5409], ["Si", 0.4994, 0.8332, 0.5407], ["Si", 0.5007, 0.3342, 0.5413], ["Si", 0.6667, 0.6663, 0.5414], ["Si", 0.8335, 0.0006, 0.541], ["Si", 0.6667, 0.1675, 0.5407], ["Si", 0.8331, 0.5004, 0.5415], ["Si", 0.9998, 0.833, 0.5409], ["Si", 0.9999, 0.333, 0.5413], ["C", 0.1667, 0.5, 0.5271], ["C", 0.3333, 0.8333, 0.5271], ["C", 0.1667, 1.0, 0.5271], ["C", 0.3333, 0.3333, 0.5271], ["C", 0.5, 0.6667, 0.5271], ["C", 0.5, 0.1667, 0.5271], ["C", 0.6667, 0.5, 0.5271], ["C", 0.8333, 0.8333, 0.5271], ["C", 0.6667, 1.0, 0.5271], ["C", 0.8333, 0.3333, 0.5271], ["C", 0.0, 0.6667, 0.5271], ["C", 0.0, 0.1667, 0.5271], ["Si", 0.1667, 0.5, 0.486], ["Si", 0.3333, 0.8333, 0.486], ["Si", 0.1667, 1.0, 0.486], ["Si", 0.3333, 0.3333, 0.486], ["Si", 0.5, 0.6667, 0.486], ["Si", 0.5, 0.1667, 0.486], ["Si", 0.6667, 0.5, 0.486], ["Si", 0.8333, 0.8333, 0.486], ["Si", 0.6667, 1.0, 0.486], ["Si", 0.8333, 0.3333, 0.486], ["Si", 0.0, 0.6667, 0.486], ["Si", 0.0, 0.1667, 0.486], ["C", 0.1667, 0.6667, 0.4722], ["C", 0.3333, 0.0, 0.4722], ["C", 0.1667, 0.1667, 0.4722], ["C", 0.3333, 0.5, 0.4722], ["C", 0.5, 0.8333, 0.4722], ["C", 0.5, 0.3333, 0.4722], ["C", 0.6667, 0.6667, 0.4722], ["C", 0.8333, 0.0, 0.4722], ["C", 0.6667, 0.1667, 0.4722], ["C", 0.8333, 0.5, 0.4722], ["C", 0.0, 0.8333, 0.4722], ["C", 0.0, 0.3333, 0.4722], ["Si", 0.1667, 0.6667, 0.4312], ["Si", 0.3333, 0.0, 0.4312], ["Si", 0.1667, 0.1667, 0.4312], ["Si", 0.3333, 0.5, 0.4312], ["Si", 0.5, 0.8333, 0.4312], ["Si", 0.5, 0.3333, 0.4312], ["Si", 0.6667, 0.6667, 0.4312], ["Si", 0.8333, 0.0, 0.4312], ["Si", 0.6667, 0.1667, 0.4312], ["Si", 0.8333, 0.5, 0.4312], ["Si", 0.0, 0.8333, 0.4312], ["Si", 0.0, 0.3333, 0.4312], ["C", 1.0, 0.5, 0.4177], ["C", 0.1667, 0.8333, 0.4177], ["C", 0.0, 0.0, 0.4177], ["C", 0.1667, 0.3333, 0.4177], ["C", 0.3333, 0.6667, 0.4177], ["C", 0.3333, 0.1667, 0.4177], ["C", 0.5, 0.5, 0.4177], ["C", 0.6667, 0.8333, 0.4177], ["C", 0.5, 1.0, 0.4177], ["C", 0.6667, 0.3333, 0.4177], ["C", 0.8333, 0.6667, 0.4177], ["C", 0.8333, 0.1667, 0.4177], ["Si", 1.0, 0.5, 0.3766], ["Si", 0.1667, 0.8333, 0.3766], ["Si", 0.0, 0.0, 0.3766], ["Si", 0.1667, 0.3333, 0.3766], ["Si", 0.3333, 0.6667, 0.3766], ["Si", 0.3333, 0.1667, 0.3766], ["Si", 0.5, 0.5, 0.3766], ["Si", 0.6667, 0.8333, 0.3766], ["Si", 0.5, 1.0, 0.3766], ["Si", 0.6667, 0.3333, 0.3766], ["Si", 0.8333, 0.6667, 0.3766], ["Si", 0.8333, 0.1667, 0.3766], ["C", 0.1667, 0.6667, 0.3628], ["C", 0.3333, 0.0, 0.3628], ["C", 0.1667, 0.1667, 0.3628], ["C", 0.3333, 0.5, 0.3628], ["C", 0.5, 0.8333, 0.3628], ["C", 0.5, 0.3333, 0.3628], ["C", 0.6667, 0.6667, 0.3628], ["C", 0.8333, 0.0, 0.3628], ["C", 0.6667, 0.1667, 0.3628], ["C", 0.8333, 0.5, 0.3628], ["C", 0.0, 0.8333, 0.3628], ["C", 0.0, 0.3333, 0.3628], ["H", 0.1667, 0.6667, 0.3396], ["H", 0.3333, 0.0, 0.3396], ["H", 0.1667, 0.1667, 0.3396], ["H", 0.3333, 0.5, 0.3396], ["H", 0.5, 0.8333, 0.3396], ["H", 0.5, 0.3333, 0.3396], ["H", 0.6667, 0.6667, 0.3396], ["H", 0.8333, 0.0, 0.3396], ["H", 0.6667, 0.1667, 0.3396], ["H", 0.8333, 0.5, 0.3396], ["H", 0.0, 0.8333, 0.3396], ["H", 0.0, 0.3333, 0.3396], ["Si", 0.0008, 0.498, 0.9994], ["Si", 0.166, 0.8278, 0.9994], ["Si", 0.004, 0.0019, 0.0013], ["Si", 0.1687, 0.3329, 0.0008], ["Si", 0.3327, 0.6648, 0.9984], ["Si", 0.3378, 0.171, 0.9986], ["Si", 0.5031, 0.5021, 0.9983], ["Si", 0.6715, 0.837, 0.9983], ["Si", 0.4981, 0.9962, 0.9974], ["Si", 0.6699, 0.3403, 0.9985], ["Si", 0.8356, 0.6679, 0.9986], ["Si", 0.8337, 0.1658, 0.9994], ["C", 0.1656, 0.6618, 0.0141], ["C", 0.3325, 0.9984, 0.0127], ["C", 0.1697, 0.1669, 0.0144], ["C", 0.3356, 0.4981, 0.0135], ["C", 0.501, 0.8311, 0.0128], ["C", 0.5022, 0.3354, 0.0135], ["C", 0.6676, 0.668, 0.0127], ["C", 0.8341, 0.0008, 0.0137], ["C", 0.6657, 0.167, 0.0117], ["C", 0.8358, 0.5017, 0.0134], ["C", 0.9993, 0.8318, 0.0138], ["C", 0.9991, 0.3309, 0.0137], ["Si", 0.1669, 0.6662, 0.0545], ["Si", 0.3337, 0.0003, 0.0538], ["Si", 0.1681, 0.1672, 0.0548], ["Si", 0.3347, 0.5006, 0.0543], ["Si", 0.5006, 0.8333, 0.0538], ["Si", 0.5007, 0.3343, 0.0542], ["Si", 0.667, 0.6673, 0.0539], ["Si", 0.8334, 0.0004, 0.0545], ["Si", 0.6666, 0.1672, 0.0536], ["Si", 0.8343, 0.5009, 0.0542], ["Si", 0.0002, 0.8329, 0.0545], ["Si", 0.9999, 0.3332, 0.0545], ["C", 0.1667, 0.5, 0.0683], ["C", 0.3333, 0.8333, 0.0683], ["C", 0.1667, 1.0, 0.0683], ["C", 0.3333, 0.3333, 0.0683], ["C", 0.5, 0.6667, 0.0683], ["C", 0.5, 0.1667, 0.0683], ["C", 0.6667, 0.5, 0.0683], ["C", 0.8333, 0.8333, 0.0683], ["C", 0.6667, 1.0, 0.0683], ["C", 0.8333, 0.3333, 0.0683], ["C", 0.0, 0.6667, 0.0683], ["C", 0.0, 0.1667, 0.0683], ["Si", 0.1667, 0.5, 0.1094], ["Si", 0.3333, 0.8333, 0.1094], ["Si", 0.1667, 1.0, 0.1094], ["Si", 0.3333, 0.3333, 0.1094], ["Si", 0.5, 0.6667, 0.1094], ["Si", 0.5, 0.1667, 0.1094], ["Si", 0.6667, 0.5, 0.1094], ["Si", 0.8333, 0.8333, 0.1094], ["Si", 0.6667, 1.0, 0.1094], ["Si", 0.8333, 0.3333, 0.1094], ["Si", 0.0, 0.6667, 0.1094], ["Si", 0.0, 0.1667, 0.1094], ["C", 0.1667, 0.6667, 0.1231], ["C", 0.3333, 0.0, 0.1231], ["C", 0.1667, 0.1667, 0.1231], ["C", 0.3333, 0.5, 0.1231], ["C", 0.5, 0.8333, 0.1231], ["C", 0.5, 0.3333, 0.1231], ["C", 0.6667, 0.6667, 0.1231], ["C", 0.8333, 0.0, 0.1231], ["C", 0.6667, 0.1667, 0.1231], ["C", 0.8333, 0.5, 0.1231], ["C", 0.0, 0.8333, 0.1231], ["C", 0.0, 0.3333, 0.1231], ["Si", 0.1667, 0.6667, 0.1641], ["Si", 0.3333, 0.0, 0.1641], ["Si", 0.1667, 0.1667, 0.1641], ["Si", 0.3333, 0.5, 0.1641], ["Si", 0.5, 0.8333, 0.1641], ["Si", 0.5, 0.3333, 0.1641], ["Si", 0.6667, 0.6667, 0.1641], ["Si", 0.8333, 0.0, 0.1641], ["Si", 0.6667, 0.1667, 0.1641], ["Si", 0.8333, 0.5, 0.1641], ["Si", 0.0, 0.8333, 0.1641], ["Si", 0.0, 0.3333, 0.1641], ["C", 1.0, 0.5, 0.1777], ["C", 0.1667, 0.8333, 0.1777], ["C", 0.0, 0.0, 0.1777], ["C", 0.1667, 0.3333, 0.1777], ["C", 0.3333, 0.6667, 0.1777], ["C", 0.3333, 0.1667, 0.1777], ["C", 0.5, 0.5, 0.1777], ["C", 0.6667, 0.8333, 0.1777], ["C", 0.5, 1.0, 0.1777], ["C", 0.6667, 0.3333, 0.1777], ["C", 0.8333, 0.6667, 0.1777], ["C", 0.8333, 0.1667, 0.1777], ["Si", 1.0, 0.5, 0.2188], ["Si", 0.1667, 0.8333, 0.2188], ["Si", 0.0, 0.0, 0.2188], ["Si", 0.1667, 0.3333, 0.2188], ["Si", 0.3333, 0.6667, 0.2188], ["Si", 0.3333, 0.1667, 0.2188], ["Si", 0.5, 0.5, 0.2188], ["Si", 0.6667, 0.8333, 0.2188], ["Si", 0.5, 1.0, 0.2188], ["Si", 0.6667, 0.3333, 0.2188], ["Si", 0.8333, 0.6667, 0.2188], ["Si", 0.8333, 0.1667, 0.2188], ["C", 0.1667, 0.6667, 0.2325], ["C", 0.3333, 0.0, 0.2325], ["C", 0.1667, 0.1667, 0.2325], ["C", 0.3333, 0.5, 0.2325], ["C", 0.5, 0.8333, 0.2325], ["C", 0.5, 0.3333, 0.2325], ["C", 0.6667, 0.6667, 0.2325], ["C", 0.8333, 0.0, 0.2325], ["C", 0.6667, 0.1667, 0.2325], ["C", 0.8333, 0.5, 0.2325], ["C", 0.0, 0.8333, 0.2325], ["C", 0.0, 0.3333, 0.2325], ["H", 0.1667, 0.6667, 0.2557], ["H", 0.3333, 0.0, 0.2557], ["H", 0.1667, 0.1667, 0.2557], ["H", 0.3333, 0.5, 0.2557], ["H", 0.5, 0.8333, 0.2557], ["H", 0.5, 0.3333, 0.2557], ["H", 0.6667, 0.6667, 0.2557], ["H", 0.8333, 0.0, 0.2557], ["H", 0.6667, 0.1667, 0.2557], ["H", 0.8333, 0.5, 0.2557], ["H", 0.0, 0.8333, 0.2557], ["H", 0.0, 0.3333, 0.2557], ["O", 0.2984, 0.8541, 0.9057], ["O", 0.5092, 0.5042, 0.9624], ["O", 0.2214, 0.9302, 0.8422], ["Sn", 0.8629, 0.2852, 0.7328], ["Sr", 0.6658, 0.498, 0.6726], ["Sr", 0.1008, 0.6048, 0.6733], ["O", 0.9579, 0.9648, 0.8557], ["O", 0.1656, 0.6427, 0.7931], ["Sn", 0.348, 0.345, 0.7914], ["Sn", 0.3644, 0.9919, 0.8741], ["Sr", 0.0093, 0.6971, 0.8279], ["O", 0.0126, 0.1703, 0.9173], ["O", 0.3211, 0.6494, 0.9643], ["O", 0.9231, 0.1483, 0.7177], ["O", 0.4941, 0.4958, 0.6329], ["O", 0.0562, 0.5633, 0.8622], ["O", 0.8385, 0.5994, 0.9007], ["O", 0.9932, 0.4904, 0.6314], ["O", 0.7548, 0.6815, 0.8459], ["Sn", 0.3238, 0.0184, 0.6581], ["Sn", 0.8005, 0.7775, 0.8854], ["O", 0.8466, 0.2202, 0.7794], ["O", 0.8117, 0.164, 0.6314], ["Sn", 0.1234, 0.6084, 0.75], ["Sn", 0.759, 0.408, 0.8761], ["Sn", 0.6796, 0.1873, 0.6612], ["O", 0.4996, 0.0036, 0.6308], ["O", 0.6876, 0.8517, 0.9625], ["O", 0.9262, 0.9127, 0.7354], ["O", 0.8381, 0.1629, 0.9625], ["O", 0.2895, 0.1231, 0.8886], ["Sr", 0.1889, 0.9888, 0.9348], ["Sn", 0.1599, 0.1205, 0.8566], ["Sr", 0.4745, 0.7777, 0.9272], ["Sn", 0.7792, 0.9377, 0.7124], ["O", 0.0067, 0.0026, 0.6298], ["O", 0.5994, 0.8245, 0.7341], ["O", 0.3376, 0.8477, 0.6749], ["Sn", 0.3341, 0.4735, 0.6607], ["O", 0.1637, 0.3303, 0.9657], ["Sn", 0.6545, 0.0244, 0.7816], ["O", 0.0085, 0.0078, 0.9664], ["O", 0.5861, 0.0886, 0.8147], ["O", 0.157, 0.8441, 0.6325], ["O", 0.1104, 0.7867, 0.7441], ["O", 0.9448, 0.8702, 0.9161], ["O", 0.5704, 0.0845, 0.8795], ["Sr", 0.9954, 0.1827, 0.6631], ["O", 0.0744, 0.3992, 0.7535], ["O", 0.336, 0.1653, 0.6305], ["O", 0.4171, 0.5463, 0.7658], ["Sn", 0.365, 0.6622, 0.795], ["O", 0.3238, 0.2214, 0.8278], ["O", 0.1496, 0.8048, 0.9654], ["O", 0.8991, 0.498, 0.7413], ["O", 0.749, 0.917, 0.798], ["Sr", 0.4328, 0.9332, 0.7224], ["Sr", 0.3205, 0.3435, 0.9263], ["O", 0.3949, 0.2302, 0.7636], ["Sn", 0.6779, 0.5272, 0.9357], ["O", 0.6484, 0.1366, 0.7444], ["O", 0.1592, 0.4206, 0.6829], ["O", 0.8211, 0.3253, 0.6908], ["Sr", 0.6291, 0.169, 0.9302], ["Sr", 0.074, 0.6517, 0.9223], ["Sn", 0.8632, 0.9835, 0.9362], ["O", 0.2488, 0.452, 0.8117], ["O", 0.586, 0.3573, 0.9072], ["O", 0.6532, 0.8357, 0.6302], ["Sr", 0.74, 0.0434, 0.8513], ["Sr", 0.4819, 0.4706, 0.8573], ["O", 0.5583, 0.4784, 0.8058], ["O", 0.8801, 0.3304, 0.9017], ["O", 0.6754, 0.3597, 0.9633], ["O", 0.1578, 0.0022, 0.6818], ["Sn", 0.8943, 0.7141, 0.735], ["O", 0.3409, 0.1837, 0.9639], ["O", 0.672, 0.5911, 0.727], ["O", 0.4062, 0.4171, 0.6992], ["O", 0.9903, 0.4783, 0.9637], ["O", 0.8343, 0.6752, 0.7821], ["O", 0.6017, 0.6257, 0.9054], ["O", 0.2154, 0.3241, 0.8711], ["O", 0.1357, 0.2006, 0.7815], ["Sn", 0.0696, 0.3941, 0.8733], ["O", 0.4989, 0.158, 0.6815], ["O", 0.9259, 0.6895, 0.6905], ["O", 0.5108, 0.6996, 0.8257], ["O", 0.4896, 0.6716, 0.6802], ["Sn", 0.0127, 0.332, 0.9397], ["O", 0.2999, 0.6615, 0.7268], ["Sr", 0.6528, 0.4002, 0.764], ["Sn", 0.6909, 0.707, 0.8053], ["Sn", 0.976, 0.847, 0.6595], ["O", 0.1872, 0.3348, 0.6299], ["O", 0.8307, 0.6648, 0.9631], ["Sn", 0.4716, 0.6051, 0.7232], ["O", 0.495, 0.984, 0.9627], ["O", 0.8393, 0.6791, 0.6325], ["O", 0.339, 0.6605, 0.6319], ["O", 0.1703, 0.4783, 0.9126], ["O", 0.7287, 0.9205, 0.9], ["O", 0.8419, 0.9062, 0.6755], ["O", 0.9688, 0.2651, 0.8377], ["Sn", 0.5047, 0.8342, 0.6558], ["Sn", 0.0428, 0.3084, 0.7961], ["O", 0.6662, 0.3283, 0.6327], ["Sr", 0.1694, 0.1568, 0.7286], ["Sr", 0.3499, 0.0282, 0.7972], ["O", 0.44, 0.8605, 0.777], ["O", 0.6479, 0.9993, 0.6829]]}, "definitions": "The barrier for holes is the channel's valence edge less the insulator's, and that for electrons is the insulator's conduction edge less the channel's. By our own rule, the glass's valence edge passes over one filled level for every 20 anions, which in oxides usually puts it 0.2 to 0.7 eV under the highest, and with nitrogen can put it further. Its conduction edge passes over up to as many empty levels that are spread over fewer than ten atoms.", "run_times": ["r²SCAN and HSE06 on the channel's crystal (8 atoms): 8 s on 16 vCPUs (Intel Xeon).", "melt, quench and vibrations of the glass with PET-MAD, 6 runs (104 atoms): 1,438 to 1,972 s each on 4 vCPUs (AMD EPYC).", "r²SCAN relaxation of the glass in the DFT code, 6 runs (104 atoms): 246 to 661 s each on 16 vCPUs (Intel Xeon).", "levels of the glass in the DFT code, once with HSE06 and twice with dielectric-dependent PBE0, 6 runs (104 atoms): 489 to 994 s each on 16 vCPUs (Intel Xeon).", "melt and quench of the insulator on the channel with PET-MAD, 10 runs (279 atoms): 1,018 to 1,504 s each on 16 vCPUs (AMD EPYC).", "r²SCAN relaxation of the stack in the DFT code, 10 runs (375 atoms): 306 to 969 s each on 16 vCPUs (Intel Xeon)."]}